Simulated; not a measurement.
{"formula": "Na2Sn(PO4)2", "space_group": "P-3", "property": "relaxed structure and formation energy", "method": {"name": "r²SCAN", "program": "dft", "known_error": "On oxides and halides in our tests, it missed measured formation enthalpies by 0.07 eV per atom and volumes by 1% on average. Its competing phases and elements may have used any of our builds. Put on one zero, their energies agreed within 0.13 meV per atom in nine of ten, but about one magnetic run in fifty ended in another state."}, "notes": ["A learned potential took the relaxation's first steps, and DFT finished it. No distortion of lower symmetry was looked for, except any that an order of spins or orbitals brings, so the crystal may be unstable against one.", "The values with spin–orbit coupling rest on a further run, with no atom moved. All the others leave it out.", "The hull is built from a list of measured and predicted phases of these elements, in the same method. Most of those were relaxed by a learned potential and then loosely by DFT, which in a few left the potential's cell as it was.", "A label such as O1 counts that element's sites, in the structure's order.", "The formation energy is relative to bcc Na, grey Sn, black P (measured enthalpies usually start from red P or else from white P, which lies higher) and O₂ molecules.", "Our list of phases has no other structure of this formula, so none was compared.", "The gap in r²SCAN is typically 20 to 30% too narrow, by our tests."], "structure": {"cell": {"a": 4.872, "c": 8.428}, "sites": [["Na", "2d", "1/3", "2/3", 0.3518], ["Sn", "1a", 0, 0, 0], ["P", "2d", "1/3", "2/3", 0.7934], ["O", "2d", "1/3", "2/3", 0.6151], ["O", "6g", 0.0446, 0.3567, 0.855]], "relaxed_in": "r²SCAN", "before_relaxation": {"source": "a guess, made by putting other elements into another crystal's structure, and relaxing or resizing it with learned potentials", "space_group": "P-3", "cell": {"a": 4.876, "c": 8.399}, "sites": [["Na", "2d", "1/3", "2/3", 0.3503], ["Sn", "1a", 0, 0, 0], ["P", "2d", "1/3", "2/3", 0.7924], ["O", "2d", "1/3", "2/3", 0.6136], ["O", "6g", 0.0442, 0.3569, 0.8545]]}}, "values": {"formation_energy_eV_per_atom": -2.317, "energy_above_hull_meV_per_atom": 0, "cohesive_energy_eV_per_atom": 5.0, "band_gap_eV": 4.69, "gap_is_direct": false, "least_direct_gap_eV": 4.84, "density_g_per_cm3": 3.4, "volume_Å3_per_atom": 13.33, "magnetic_order": "none", "formation_energy_with_spin_orbit_eV_per_atom": -2.315, "band_gap_with_spin_orbit_eV": 4.69, "least_direct_gap_with_spin_orbit_eV": 4.83, "dimensions_of_bonding": 3, "is_polar": false, "nearest_neighbours_Å": {"P–O": 1.5, "Sn–O": 2.05, "Na–O": 2.22}, "neighbours": {"Na": "7 O (1 at 2.22, 3 at 2.50 and 3 at 2.83 Å)", "Sn": "6 O at 2.05 Å [SnO₆ octahedron]", "P": "4 O (1 at 1.50 and 3 at 1.55 Å)", "O1": "1 P at 1.50 Å and 4 Na (1 at 2.22 and 3 at 2.83 Å)", "O2": "1 P at 1.55 Å, 1 Sn at 2.05 Å (P–O–Sn 133°) and 1 Na at 2.50 Å"}, "shortest_distances_of_other_pairs_Å": {"Na–P": 3.07, "Na–Na": 3.76}, "lowest_mixture_of_other_formulas": [{"formula": "NaSn2(PO4)3", "space_group": "R-3", "share_of_atoms": 0.462, "formation_energy_eV_per_atom": -2.268, "structure_is_from": "the Materials Project"}, {"formula": "Na4P2O7", "space_group": "P2_12_12_1", "share_of_atoms": 0.333, "formation_energy_eV_per_atom": -2.422, "structure_is_from": "the Materials Project"}, {"formula": "NaSnO(PO4)", "space_group": "C2/c", "share_of_atoms": 0.205, "formation_energy_eV_per_atom": -2.231, "structure_is_from": "Alexandria"}], "energy_above_that_mixture_meV_per_atom": -6}, "notes_on_the_results": {"notes": ["Through its 7 O, Na shares edges with 3 Na and 3 P, and corners with 6 Na, 3 Sn and 1 P. Through its 6 O, Sn shares corners with 6 Na and 6 P. Through its 4 O, P shares edges with 3 Na, and corners with 1 Na and 3 Sn.", "The relaxed crystal is itself among the listed phases, one built by analogy with a form of Rb₂SnP₂O₈.", "No moments survive from a start with parallel spins.", "The band gap is indirect, from A to Γ. The least direct gap lies at a point near k = (0, 0, 0.07). Here k is in the reciprocal axes of the conventional cell."]}, "run_times": {"relaxation_and_ground_state": ["The learned potential PET-MAD, first guess at the structure, which DFT may not use (13 atoms): 18 s on 4 vCPUs (AMD EPYC).", "r²SCAN single point, 3 runs (13 atoms): from 7 s (48 k-points) to 18 s (288 k-points) on 4 vCPUs (Intel Xeon), summing to 43 s.", "r²SCAN relaxation (13 atoms, 75 k-points, 6 steps): 16 s on 4 vCPUs (Intel Xeon).", "r²SCAN single point with band energies (13 atoms, 75 k-points, bands at 95 k-points): 6 s on 16 vCPUs (AMD EPYC).", "r²SCAN single point with band energies, 2 runs (13 atoms, 75 k-points): 9 s (bands at 18 k-points) and 12 s (bands at 17 k-points) on 4 vCPUs (Intel Xeon).", "r²SCAN+SOC single point with band energies (13 atoms, 48 k-points, bands at 11 k-points): 6 s on 16 vCPUs (AMD EPYC).", "Together these used 9.7 vCPU-minutes."]}}